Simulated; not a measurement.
{"formula": "C10H18N2O7Zn", "space_group": "P-1", "property": "Bader charges", "method": {"name": "r²SCAN+rVV10, with Bader's analysis of the density", "program": "our DFT code", "known_error": "In our tests on over 100 crystals, our DFT code's and VASP's mean charges of an element differed by 0.01 e in the median, and by about 0.3 e at most, in perchlorates, where our DFT code's match a calculation with all the electrons."}, "notes": ["Sites are numbered by element in the order of the structure's list, and are given only where an element's atoms differ by 0.05 e or more.", "A Bader charge is not an oxidation state: in a salt it's usually smaller, and in an alloy it also counts how the atoms share the space.", "Our own script averages the atoms' charges, and gives any maximum of the density on a bond between two like atoms of a non-metal or metalloid to those atoms.", "The remaining notes are on the crystal's structure and ground state.", "The gap in r²SCAN+rVV10 is typically 20 to 30% too narrow, by our tests."], "values": {"mean_charges_e": {"N": -1.18, "H": 0.34, "Zn": 1.28, "C": 0.4, "O": -1.27}, "charges_of_unlike_sites_e": {"H1": 0.02, "H2": 0.63, "H3": 0.64, "H4": 0.65, "H5": 0.05, "H6": 0.03, "H7": 0.03, "H8": 0.44, "H9": 0.45, "H10": 0.64, "H11": 0.09, "H12": 0.04, "H13": 0.07, "H14": 0.06, "H15": 0.46, "H16": 0.47, "H17": 0.63, "H18": 0.63, "C1": 0.34, "C2": 0.34, "C3": -0.02, "C4": -0.02, "C5": 1.69, "C6": -0.02, "C7": 1.68, "C8": -0.03, "C9": -0.01, "C10": -0.01}, "mean_basin_volumes_Å3": {"N": 12.7, "H": 4.1, "Zn": 10.6, "C": 9.0, "O": 17.7}}, "structure": {"cell": {"a": 5.405, "b": 10.226, "c": 12.059, "alpha": 82.73, "beta": 87.42, "gamma": 89.81}, "sites": [["N", "2i", 0.0771, 0.0348, 0.1452], ["N", "2i", 0.2491, 0.9859, 0.606], ["H", "2i", 0.0558, 0.1479, -0.0115], ["H", "2i", 0.0125, 0.3641, 0.469], ["H", "2i", 0.0302, 0.3452, 0.3411], ["H", "2i", 0.0525, 0.6821, 0.347], ["H", "2i", 0.0454, 0.5714, 0.0454], ["H", "2i", 0.104, 0.0959, 0.4012], ["H", "2i", 0.0971, 0.9219, 0.4068], ["H", "2i", 0.1654, 0.9503, 0.1759], ["H", "2i", 0.1841, 0.1088, 0.1674], ["H", "2i", 0.164, 0.5451, 0.3939], ["H", "2i", 0.1889, 0.4771, 0.7436], ["H", "2i", 0.2808, 0.0229, 0.9926], ["H", "2i", 0.2303, 0.3488, 0.0945], ["H", "2i", 0.2506, 0.7669, 0.1001], ["H", "2i", 0.3427, 0.0709, 0.5746], ["H", "2i", 0.3397, 0.9079, 0.5764], ["H", "2i", 0.378, 0.2826, 0.4564], ["H", "2i", 0.3953, 0.721, 0.4653], ["Zn", "2i", 0.2563, 0.9642, 0.7725], ["C", "2i", 0.0023, 0.0066, 0.4364], ["C", "2i", 0.0925, 0.0454, 0.0216], ["C", "2i", 0.2137, 0.5597, 0.0909], ["C", "2i", 0.3155, 0.4359, 0.1186], ["C", "2i", 0.3434, 0.2217, 0.7846], ["C", "2i", 0.3269, 0.6699, 0.122], ["C", "2i", 0.3507, 0.7098, 0.7979], ["C", "2i", 0.3565, 0.4667, 0.7898], ["C", "2i", 0.4592, 0.3424, 0.8172], ["C", "2i", 0.4676, 0.5778, 0.8224], ["O", "2i", 0.1245, 0.3743, 0.4013], ["O", "2i", 0.1368, 0.2259, 0.7421], ["O", "2i", 0.1439, 0.7217, 0.7554], ["O", "2i", 0.154, 0.6383, 0.4063], ["O", "2i", 0.464, 0.1136, 0.8062], ["O", "2i", 0.4675, 0.8101, 0.8244], ["O", "2i", 0.4998, 0.2242, 0.4951]], "relaxed_in": "r²SCAN+rVV10", "starting_structure": "a measured one from the Crystallography Open Database"}, "ground_state": {"method": "r²SCAN+rVV10", "program": "our DFT code", "energy_above_hull_meV_per_atom": 93, "magnetic_order": "none"}, "notes_on_the_results": {"notes": ["The remaining notes are on the crystal's structure and ground state.", "Its volume ends 6% smaller than in the measured structure from which it began. The calculation leaves out thermal and zero-point expansion."]}, "run_times": {"this_property": ["Our DFT code, r²SCAN+rVV10 single point with Bader charges (76 atoms, 64 k-points): 56 s on 16 vCPUs (AMD EPYC)."]}}